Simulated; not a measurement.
{"formula": "CsLiPbF6", "space_group": "P312", "property": "refractive index and optical absorption", "method": {"name": "r²SCAN by independent particles, moved to HSE06's gap, without excitons, local fields, phonons or spin–orbit coupling", "program": "dft", "known_error": "In our tests on 54 crystals with direct gaps over 1.2 eV, it missed the refractive index measured below the gap by 3% on average, while Abbe numbers were about a quarter too high, and absorption near the edge was often only half the measured."}, "notes": ["If p, d or f levels of Pb form a band edge, spin–orbit coupling mixes them, which can brighten a weak or forbidden transition, though not one that parity forbids.", "The onsets rest on HSE06's gap, which is too narrow in such halides, and leave out excitons, which lower a real edge and so take back part of that error. In our tests on five, that gap lay from 1.5 eV under the measured edge of absorption to 0.3 above it.", "The remaining notes are on the crystal's structure and ground state.", "The gap of a halide in r²SCAN is typically 25 to 35% too narrow, by our tests."], "structure": {"cell": {"a": 5.495, "c": 6.574}, "sites": [["Cs", "1a", 0, 0, 0], ["Li", "1d", "1/3", "2/3", 0.5], ["Pb", "1f", "2/3", "1/3", 0.5], ["F", "6l", 0.0032, 0.3864, 0.677]], "relaxed_in": "r²SCAN", "starting_structure": "a calculated one from the Alexandria database"}, "values": {"refractive_index_at_long_wavelengths": 1.47, "electronic_permittivity": 2.15, "refractive_index_at_589_nm": 1.48, "refractive_index_at_589_nm_by_polarisation": {"across c": 1.48, "along c": 1.47}, "birefringence_at_long_wavelengths": 0.009, "birefringence_at_589_nm": 0.01, "abbe_number": 48, "onset_of_direct_absorption_at_1_per_μm_eV": 5.76, "onset_above_band_gap_eV": 0.15, "onset_of_direct_absorption_at_10_per_μm_eV": 6.12, "direct_absorption_at_589_nm_per_μm": 0, "efficiency_of_an_ideal_solar_cell_0.5_μm_thick_by_direct_absorption_percent": 0.0}, "ground_state": {"method": "r²SCAN", "program": "dft", "energy_above_hull_meV_per_atom": 32, "magnetic_order": "none"}, "notes_on_the_results": {"notes": ["Every transition is moved up by 1.24 eV, which makes the least direct gap 5.70 eV, as in HSE06. The band gap in HSE06 is 5.61 eV, and without phonons nothing is absorbed between the two.", "The transition across r²SCAN's least direct gap, at Γ, is weak: its Kane energy 2|p|²/m is 0.06 eV, as a mean over polarisations (0.08 across c and 0.00 along c). That is summed over the 2 transitions within about 0.03 eV of the lowest. The first transition at that point whose mean Kane energy is 1 eV or more lies 0.38 eV higher.", "The polarisations' onsets lie close together: their spread, from where one reaches 1 per μm to where all do, is 0.07 eV.", "Up to 13 eV, the mean ε₂, smoothed by 0.1 eV, has peaks of 1.8 at 6.5 eV, 3.8 at 8.3 eV and 1.7 at 12.4 eV."]}, "run_times": {"this_property": ["HSE06 single point with band energies (9 atoms, 48 k-points, bands at 4 k-points): 28 s on 16 vCPUs (Intel Xeon).", "r²SCAN single point with independent-particle optics (9 atoms, 5×5×5 k-mesh, 69 bands, k·p interpolation between the k-points): 33 s on 4 vCPUs (Intel Xeon).", "r²SCAN single point with independent-particle optics (9 atoms, 5×5×5 k-mesh, 1 k-point for the optics, 19 empty bands): 12 s on 4 vCPUs (Intel Xeon).", "Together these used 10 vCPU-minutes."]}}